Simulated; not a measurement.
{"series": "Core levels of the products of the adsorption of HNEt2 on hydroxylated SiO₂", "what_changes": "its form and face", "about": "These values are gathered from the members' own records, and the series may have further members that aren't given here. A pair of members is compared in the methods that have both. The methods disagree on it if two put it in opposite orders, each by more than any stated margin, and it's otherwise too close to tell if one is within that margin. Signs are counted likewise. A percentage is null where the mean size is within the margin. Agreement between methods doesn't show that they're right.", "quantities": [{"quantity": "N 1s binding energy from the clean face's vacuum level, in eV", "methods_and_checks": ["Plane-wave PAW DFT in VASP 6.6.1, as the difference of total energies with and without a core hole, corrected on a surface for the hole's periodic images. Each functional takes the same structure, which r²SCAN+rVV10 in our DFT code relaxed, mostly from a learned potential's proposal. Each element's binding energies are tied to one measured line, so the functionals' agreement on their size shows little, and it's their changes between members that test them. The runs have a frozen core, and on our test molecules r²SCAN's 2p shifts of Al, Si, P and S were on average 6 to 7% larger than all-electron PySCF's, by up to 0.6 eV, and some metals' were off by as large a share or more. A small shift whose initial- and final-state parts nearly cancel can be off by a larger one. A member with unlike atoms of an element gives the sort that its note names. Unless the quantity names an element, that atom can be of another element from one member to the next, as the one that binds comes first. Outside metals each face has its own zero, its vacuum level, so a change of binding energy between faces includes that of their potentials, and spectra wouldn't show it as it stands. Members can differ in their site and coverage, and their own records have the known errors."], "members": [{"member": "α-quartz SiO₂(0001) with 9.7 geminal silanols per nm²", "note": "1s of N in C4H12N (which has no bond to the surface), bonded to 2 H and 2 C; its sort is unchecked against measurements", "r²SCAN": 406.69, "HSE06": 406.79, "PBEsol": 406.7}, {"member": "α-cristobalite SiO₂(101) with 4.9 single silanols per nm²", "note": "1s of N in C4H12N (which has no bond to the surface), bonded to 2 H and 2 C; its sort is unchecked against measurements", "r²SCAN": 406.73, "HSE06": 406.83, "PBEsol": 406.73}, {"member": "amorphous SiO₂ with 4.1 OH per nm²", "note": "1s of N in C4H12N (which has no bond to the surface), bonded to 2 H and 2 C; its sort is unchecked against measurements", "r²SCAN": 407.14, "HSE06": 407.27, "PBEsol": 407.12}], "agreement": {"margin": 0.1, "all methods": {"on_each_member's_sign": {"agree": 3, "disagree": 0}, "on_each_pair's_order": {"agree": 2, "disagree": 0, "too_close_to_tell": 1}}, "HSE06 against r²SCAN": {"on_each_member's_sign": {"agree": 3, "disagree": 0}, "on_each_pair's_order": {"agree": 2, "disagree": 0, "too_close_to_tell": 1}, "mean_difference": 0.11, "mean_absolute_difference_as_percent_of_the_mean_size": 0.0, "mean_absolute_difference_in_changes_between_members_as_percent_of_their_mean_size": 6.7}, "PBEsol against r²SCAN": {"on_each_member's_sign": {"agree": 3, "disagree": 0}, "on_each_pair's_order": {"agree": 2, "disagree": 0, "too_close_to_tell": 1}, "mean_difference": -0.00333, "mean_absolute_difference_as_percent_of_the_mean_size": 0.0, "mean_absolute_difference_in_changes_between_members_as_percent_of_their_mean_size": 6.7}}}, {"quantity": "shift from free HNEt2's N bonded to H and 2 C, in eV", "methods_and_checks": ["Plane-wave PAW DFT in VASP 6.6.1, as the difference of total energies with and without a core hole, corrected on a surface for the hole's periodic images. Each functional takes the same structure, which r²SCAN+rVV10 in our DFT code relaxed, mostly from a learned potential's proposal. Each element's binding energies are tied to one measured line, so the functionals' agreement on their size shows little, and it's their changes between members that test them. The runs have a frozen core, and on our test molecules r²SCAN's 2p shifts of Al, Si, P and S were on average 6 to 7% larger than all-electron PySCF's, by up to 0.6 eV, and some metals' were off by as large a share or more. A small shift whose initial- and final-state parts nearly cancel can be off by a larger one. A member with unlike atoms of an element gives the sort that its note names. Unless the quantity names an element, that atom can be of another element from one member to the next, as the one that binds comes first. Outside metals each face has its own zero, its vacuum level, so a change of binding energy between faces includes that of their potentials, and spectra wouldn't show it as it stands. Members can differ in their site and coverage, and their own records have the known errors."], "members": [{"member": "α-quartz SiO₂(0001) with 9.7 geminal silanols per nm²", "note": "1s of N in C4H12N (which has no bond to the surface), bonded to 2 H and 2 C; counted from free HNEt2's N bonded to H and 2 C; its sort is unchecked against measurements", "r²SCAN": 2.25, "HSE06": 2.32, "PBEsol": 2.16}, {"member": "α-cristobalite SiO₂(101) with 4.9 single silanols per nm²", "note": "1s of N in C4H12N (which has no bond to the surface), bonded to 2 H and 2 C; counted from free HNEt2's N bonded to H and 2 C; its sort is unchecked against measurements", "r²SCAN": 2.29, "HSE06": 2.36, "PBEsol": 2.19}, {"member": "amorphous SiO₂ with 4.1 OH per nm²", "note": "1s of N in C4H12N (which has no bond to the surface), bonded to 2 H and 2 C; counted from free HNEt2's N bonded to H and 2 C; its sort is unchecked against measurements", "r²SCAN": 2.7, "HSE06": 2.79, "PBEsol": 2.58}], "agreement": {"margin": 0.1, "all methods": {"on_each_member's_sign": {"agree": 3, "disagree": 0}, "on_each_pair's_order": {"agree": 2, "disagree": 0, "too_close_to_tell": 1}}, "HSE06 against r²SCAN": {"on_each_member's_sign": {"agree": 3, "disagree": 0}, "on_each_pair's_order": {"agree": 2, "disagree": 0, "too_close_to_tell": 1}, "mean_difference": 0.0767, "mean_absolute_difference_as_percent_of_the_mean_size": 3.2, "mean_absolute_difference_in_changes_between_members_as_percent_of_their_mean_size": 4.4}, "PBEsol against r²SCAN": {"on_each_member's_sign": {"agree": 3, "disagree": 0}, "on_each_pair's_order": {"agree": 2, "disagree": 0, "too_close_to_tell": 1}, "mean_difference": -0.103, "mean_absolute_difference_as_percent_of_the_mean_size": 4.3, "mean_absolute_difference_in_changes_between_members_as_percent_of_their_mean_size": 6.7}}}, {"quantity": "C 1s binding energy from the clean face's vacuum level, in eV", "methods_and_checks": ["Plane-wave PAW DFT in VASP 6.6.1, as the difference of total energies with and without a core hole, corrected on a surface for the hole's periodic images. Each functional takes the same structure, which r²SCAN+rVV10 in our DFT code relaxed, mostly from a learned potential's proposal. Each element's binding energies are tied to one measured line, so the functionals' agreement on their size shows little, and it's their changes between members that test them. The runs have a frozen core, and on our test molecules r²SCAN's 2p shifts of Al, Si, P and S were on average 6 to 7% larger than all-electron PySCF's, by up to 0.6 eV, and some metals' were off by as large a share or more. A small shift whose initial- and final-state parts nearly cancel can be off by a larger one. A member with unlike atoms of an element gives the sort that its note names. Unless the quantity names an element, that atom can be of another element from one member to the next, as the one that binds comes first. Outside metals each face has its own zero, its vacuum level, so a change of binding energy between faces includes that of their potentials, and spectra wouldn't show it as it stands. Members can differ in their site and coverage, and their own records have the known errors."], "members": [{"member": "α-quartz SiO₂(0001) with 9.7 geminal silanols per nm²", "note": "1s of C in C4H12N (which has no bond to the surface), bonded to 2 H, N and C; its sort is unchecked against measurements", "r²SCAN": 292.45, "HSE06": 292.51, "PBEsol": 292.41}, {"member": "α-cristobalite SiO₂(101) with 4.9 single silanols per nm²", "note": "1s of C in C4H12N (which has no bond to the surface), bonded to 2 H, N and C; its sort is unchecked against measurements", "r²SCAN": 292.02, "HSE06": 292.08, "PBEsol": 291.98}, {"member": "amorphous SiO₂ with 4.1 OH per nm²", "note": "1s of C in C4H12N (which has no bond to the surface), bonded to 2 H, N and C; its sort is unchecked against measurements", "r²SCAN": 292.22, "HSE06": 292.29, "PBEsol": 292.17}], "agreement": {"margin": 0.1, "all methods": {"on_each_member's_sign": {"agree": 3, "disagree": 0}, "on_each_pair's_order": {"agree": 3, "disagree": 0}}, "HSE06 against r²SCAN": {"on_each_member's_sign": {"agree": 3, "disagree": 0}, "on_each_pair's_order": {"agree": 3, "disagree": 0}, "mean_difference": 0.0633, "mean_absolute_difference_as_percent_of_the_mean_size": 0.0, "mean_absolute_difference_in_changes_between_members_as_percent_of_their_mean_size": 2.3}, "PBEsol against r²SCAN": {"on_each_member's_sign": {"agree": 3, "disagree": 0}, "on_each_pair's_order": {"agree": 3, "disagree": 0}, "mean_difference": -0.0433, "mean_absolute_difference_as_percent_of_the_mean_size": 0.0, "mean_absolute_difference_in_changes_between_members_as_percent_of_their_mean_size": 2.3}}}, {"quantity": "shift from free HNEt2's C bonded to 2 H, N and C, in eV", "methods_and_checks": ["Plane-wave PAW DFT in VASP 6.6.1, as the difference of total energies with and without a core hole, corrected on a surface for the hole's periodic images. Each functional takes the same structure, which r²SCAN+rVV10 in our DFT code relaxed, mostly from a learned potential's proposal. Each element's binding energies are tied to one measured line, so the functionals' agreement on their size shows little, and it's their changes between members that test them. The runs have a frozen core, and on our test molecules r²SCAN's 2p shifts of Al, Si, P and S were on average 6 to 7% larger than all-electron PySCF's, by up to 0.6 eV, and some metals' were off by as large a share or more. A small shift whose initial- and final-state parts nearly cancel can be off by a larger one. A member with unlike atoms of an element gives the sort that its note names. Unless the quantity names an element, that atom can be of another element from one member to the next, as the one that binds comes first. Outside metals each face has its own zero, its vacuum level, so a change of binding energy between faces includes that of their potentials, and spectra wouldn't show it as it stands. Members can differ in their site and coverage, and their own records have the known errors."], "members": [{"member": "α-quartz SiO₂(0001) with 9.7 geminal silanols per nm²", "note": "1s of C in C4H12N (which has no bond to the surface), bonded to 2 H, N and C; counted from free HNEt2's C bonded to 2 H, N and C; its sort is unchecked against measurements", "r²SCAN": 1.2, "HSE06": 1.23, "PBEsol": 1.12}, {"member": "α-cristobalite SiO₂(101) with 4.9 single silanols per nm²", "note": "1s of C in C4H12N (which has no bond to the surface), bonded to 2 H, N and C; counted from free HNEt2's C bonded to 2 H, N and C; its sort is unchecked against measurements", "r²SCAN": 0.77, "HSE06": 0.81, "PBEsol": 0.69}, {"member": "amorphous SiO₂ with 4.1 OH per nm²", "note": "1s of C in C4H12N (which has no bond to the surface), bonded to 2 H, N and C; counted from free HNEt2's C bonded to 2 H, N and C; its sort is unchecked against measurements", "r²SCAN": 0.98, "HSE06": 1.02, "PBEsol": 0.88}], "agreement": {"margin": 0.1, "all methods": {"on_each_member's_sign": {"agree": 3, "disagree": 0}, "on_each_pair's_order": {"agree": 3, "disagree": 0}}, "HSE06 against r²SCAN": {"on_each_member's_sign": {"agree": 3, "disagree": 0}, "on_each_pair's_order": {"agree": 3, "disagree": 0}, "mean_difference": 0.0367, "mean_absolute_difference_as_percent_of_the_mean_size": 3.7, "mean_absolute_difference_in_changes_between_members_as_percent_of_their_mean_size": 2.3}, "PBEsol against r²SCAN": {"on_each_member's_sign": {"agree": 3, "disagree": 0}, "on_each_pair's_order": {"agree": 3, "disagree": 0}, "mean_difference": -0.0867, "mean_absolute_difference_as_percent_of_the_mean_size": 8.8, "mean_absolute_difference_in_changes_between_members_as_percent_of_their_mean_size": 4.7}}}, {"quantity": "shift from free HNEt2's C bonded to 3 H and C, in eV", "methods_and_checks": ["Plane-wave PAW DFT in VASP 6.6.1, as the difference of total energies with and without a core hole, corrected on a surface for the hole's periodic images. Each functional takes the same structure, which r²SCAN+rVV10 in our DFT code relaxed, mostly from a learned potential's proposal. Each element's binding energies are tied to one measured line, so the functionals' agreement on their size shows little, and it's their changes between members that test them. The runs have a frozen core, and on our test molecules r²SCAN's 2p shifts of Al, Si, P and S were on average 6 to 7% larger than all-electron PySCF's, by up to 0.6 eV, and some metals' were off by as large a share or more. A small shift whose initial- and final-state parts nearly cancel can be off by a larger one. A member with unlike atoms of an element gives the sort that its note names. Unless the quantity names an element, that atom can be of another element from one member to the next, as the one that binds comes first. Outside metals each face has its own zero, its vacuum level, so a change of binding energy between faces includes that of their potentials, and spectra wouldn't show it as it stands. Members can differ in their site and coverage, and their own records have the known errors."], "members": [{"member": "α-quartz SiO₂(0001) with 9.7 geminal silanols per nm²", "note": "1s of C in C4H12N (which has no bond to the surface), bonded to 3 H and C; counted from free HNEt2's C bonded to 3 H and C; its sort is unchecked against measurements", "r²SCAN": 0.47, "HSE06": 0.49, "PBEsol": 0.39}, {"member": "α-cristobalite SiO₂(101) with 4.9 single silanols per nm²", "note": "1s of C in C4H12N (which has no bond to the surface), bonded to 3 H and C; counted from free HNEt2's C bonded to 3 H and C; its sort is unchecked against measurements", "r²SCAN": 0.37, "HSE06": 0.39, "PBEsol": 0.3}, {"member": "amorphous SiO₂ with 4.1 OH per nm²", "note": "1s of C in C4H12N (which has no bond to the surface), bonded to 3 H and C; the mean of 1 at -0.16 and 1 at 0.77 in r²SCAN; counted from free HNEt2's C bonded to 3 H and C; its sort is unchecked against measurements", "r²SCAN": 0.31, "HSE06": 0.33, "PBEsol": 0.23}], "agreement": {"margin": 0.1, "all methods": {"on_each_member's_sign": {"agree": 3, "disagree": 0}, "on_each_pair's_order": {"agree": 1, "disagree": 0, "too_close_to_tell": 2}}, "HSE06 against r²SCAN": {"on_each_member's_sign": {"agree": 3, "disagree": 0}, "on_each_pair's_order": {"agree": 1, "disagree": 0, "too_close_to_tell": 2}, "mean_difference": 0.02, "mean_absolute_difference_as_percent_of_the_mean_size": 5.2, "mean_absolute_difference_in_changes_between_members_as_percent_of_their_mean_size": 0.0}, "PBEsol against r²SCAN": {"on_each_member's_sign": {"agree": 3, "disagree": 0}, "on_each_pair's_order": {"agree": 1, "disagree": 0, "too_close_to_tell": 2}, "mean_difference": -0.0767, "mean_absolute_difference_as_percent_of_the_mean_size": 20.0, "mean_absolute_difference_in_changes_between_members_as_percent_of_their_mean_size": 6.2}}}, {"quantity": "shift from the substrate's own line, of a surface atom that the species has changed, in eV", "methods_and_checks": ["Plane-wave PAW DFT in VASP 6.6.1, as the difference of total energies with and without a core hole, corrected on a surface for the hole's periodic images. Each functional takes the same structure, which r²SCAN+rVV10 in our DFT code relaxed, mostly from a learned potential's proposal. Each element's binding energies are tied to one measured line, so the functionals' agreement on their size shows little, and it's their changes between members that test them. The runs have a frozen core, and on our test molecules r²SCAN's 2p shifts of Al, Si, P and S were on average 6 to 7% larger than all-electron PySCF's, by up to 0.6 eV, and some metals' were off by as large a share or more. A small shift whose initial- and final-state parts nearly cancel can be off by a larger one. A member with unlike atoms of an element gives the sort that its note names. Unless the quantity names an element, that atom can be of another element from one member to the next, as the one that binds comes first. Outside metals each face has its own zero, its vacuum level, so a change of binding energy between faces includes that of their potentials, and spectra wouldn't show it as it stands. Members can differ in their site and coverage, and their own records have the known errors."], "members": [{"member": "α-quartz SiO₂(0001) with 9.7 geminal silanols per nm²", "note": "1s of surface O bonded to Si; its sort is unchecked against measurements", "r²SCAN": -1.9, "HSE06": -1.95, "PBEsol": -1.78}, {"member": "α-cristobalite SiO₂(101) with 4.9 single silanols per nm²", "note": "1s of surface O bonded to Si; its sort is unchecked against measurements", "r²SCAN": -2.24, "HSE06": -2.28, "PBEsol": -2.08}, {"member": "amorphous SiO₂ with 4.1 OH per nm²", "note": "1s of surface O bonded to Si; its sort is unchecked against measurements", "r²SCAN": -2.05, "HSE06": -2.06, "PBEsol": -1.88}], "agreement": {"margin": 0.1, "all methods": {"on_each_member's_sign": {"agree": 3, "disagree": 0}, "on_each_pair's_order": {"agree": 2, "disagree": 0, "too_close_to_tell": 1}}, "HSE06 against r²SCAN": {"on_each_member's_sign": {"agree": 3, "disagree": 0}, "on_each_pair's_order": {"agree": 3, "disagree": 0}, "mean_difference": -0.0333, "mean_absolute_difference_as_percent_of_the_mean_size": 1.6, "mean_absolute_difference_in_changes_between_members_as_percent_of_their_mean_size": 11.8}, "PBEsol against r²SCAN": {"on_each_member's_sign": {"agree": 3, "disagree": 0}, "on_each_pair's_order": {"agree": 2, "disagree": 0, "too_close_to_tell": 1}, "mean_difference": 0.15, "mean_absolute_difference_as_percent_of_the_mean_size": 7.3, "mean_absolute_difference_in_changes_between_members_as_percent_of_their_mean_size": 14.7}}}]}